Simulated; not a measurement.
{"title": "Al in place of Si, by its depth in H-covered 4H-SiC(000-1)", "sort": "surface segregation", "process": "epitaxy on 4H-SiC from the vapour, or its doping, pretreatment or contamination", "equation": "Al (deep) + Si (shallow) → Al (shallow) + Si (deep)", "surface": "H-covered 4H-SiC(000-1): the face that ends in C. Each dangling bond bears H.", "series": [{"series": "surface segregation, as the face changes (dopant: Al; its sublattice: Si sites; crystal: 4H-SiC; cover: H)", "what_changes": "the face", "here": "(000-1)"}, {"series": "surface segregation, as the dopant changes (its sublattice: Si sites; crystal: 4H-SiC; face: (000-1); cover: H)", "what_changes": "the dopant", "here": "Al"}], "method": {"slab": "The slab has 10 atomic layers, and was built at the bulk's r²SCAN+rVV10 lattice constants. Its lowest two layers are held, as is the underside's ending of H. The top's reconstruction and cover were chosen, and weren't tested against others. The dopant was relaxed from the lattice's sites. No other form, such as an interstitial, was searched for. For this record DFT relaxed all but the 36 held atoms of the slab's 144 (AlSi₅₉C₆₀H₂₄), in a periodic cell of 10.65 by 10.65 Å at 120° (0.98 nm²) that is 25 Å high.", "dft": "Plane-wave PAW DFT in our DFT code, with a cutoff of 510 eV (around which the plane waves fade out), a 2×2 mesh of k-points shifted from Γ by 0.5 and 0.5 of a step, Gaussian smearing of 0.02 eV and a dipole correction. Structures were converged on r²SCAN+rVV10's own forces, to 0.03 eV/Å unless a doubt says otherwise, by our optimiser, in which a learned potential only chooses the next point. Each energy is then a single point with a search for lower electronic states, magnetic ones included. The values in HSE06-D3(BJ), rev-vdW-DF2 and RPBE are such single points on r²SCAN+rVV10's structures, and not those methods' own minima or saddles. RPBE has no dispersion term, so can put a state that dispersion binds, as it does a large adsorbed molecule, far too high.", "search": "Each slab was relaxed by DFT from the built lattice, with no search for rebuilt forms, so a lower form may exist."}, "known_errors": ["This sort of step missed our check against measurements. Against 6 measured segregation enthalpies on Si(001) and Ge(001), r²SCAN+rVV10 was off by 0.29 eV on average (53% of their mean size), and too low in 4. On the same structures the error was 0.30 eV (53%) in HSE06-D3(BJ), 0.26 eV (47%) in rev-vdW-DF2, 0.28 eV (51%) in RPBE. Of 9 differences over 0.3 eV between those cases, r²SCAN+rVV10 had the right sign in 8, and was off by 0.39 eV (72%) on average. The references are all one laboratory's, from growth that may not have reached equilibrium, and no compound was checked.", "On our structures, mostly of non-metals, VASP's single points repeated 133 of r²SCAN+rVV10's barriers to 0.008 eV on average (1% of their mean size), and 159 reaction energies to 0.012 eV (1%). A finer k-mesh moved such values by under 0.01 eV on average (under 1%), and by 0.17 eV at most.", "Segregation energies can depend more on the k-mesh than that average, where the dopant gives a carrier. A dopant can also give its carrier to the surface's own states, and its energy then needn't have levelled off by the deep reference's layer.", "Energies are electronic ones, extrapolated to no smearing, with no zero-point, thermal or entropy terms and no spin–orbit coupling. They hold for this slab and coverage, and the slab's size wasn't varied for this case."], "values": [{"quantity": "segregation energy to the second atomic layer", "definition": "The neutral slab's energy with the Al atom there, less that with it in the sixth atomic layer, so it's negative where the shallower site is favoured. There is one Al atom to 98 Å² of the face, so neither state is the dilute bulk's. The polytype's hexagonal and cubic sites alternate with depth, so a value may include their difference.", "eV": {"r²SCAN+rVV10": 0.18, "HSE06-D3(BJ)": 0.18, "rev-vdW-DF2": 0.17, "RPBE": 0.19}, "agreement": "The slab's 3 methods with dispersion agree on the sign, and span 0.01 eV, or 6% of r²SCAN+rVV10's value. RPBE, without dispersion, has the same sign as r²SCAN+rVV10."}, {"quantity": "segregation energy to the fourth atomic layer", "definition": "As for the value before, at this site.", "eV": {"r²SCAN+rVV10": -0.03, "HSE06-D3(BJ)": -0.03, "rev-vdW-DF2": -0.02, "RPBE": -0.02}, "agreement": "The slab's 3 methods with dispersion agree on the sign, and span 0.01 eV."}], "notes": ["In HSE06-D3(BJ) the total moment of 3 of the states doesn't fit the number of electrons, since levels are partly filled over the k-points. A state with a gap may lie lower in that method."], "states": {"about": "All of these are r²SCAN+rVV10's, unless a key names another method. An atom's number is its place in the cell, and a bonded neighbour is any atom within about 1.3 times the sum of the covalent radii, which at a saddle can be a mere contact. A slab's gap and edges are those of the whole thin slab at its k-points, surface states and underside included, so they aren't the material's own. Those points omit Γ, so they can overstate even the slab's gap, and serve only to compare states. The dipole is the whole cell's, and is positive where its positive end is on top.", "each": [{"state": "Al in the second atomic layer", "formula": "AlSi₅₉C₆₀H₂₄", "forms_relaxed_by_dft": 1, "bonded_neighbours_Å": {"Al16": "C6 1.96, C4 1.96, C1 1.99, C28 2.01"}, "bader_charges_e": {"Al16": 2.4}, "gap_eV": {"r²SCAN+rVV10": 0.0, "HSE06-D3(BJ)": 0.0}, "dipole_e_Å": 0.96, "positions_Å": "C1 3.50 -0.09 18.23; C4 6.31 1.53 18.23; C6 3.50 3.16 18.23; Al16 4.45 1.55 17.63; C28 4.44 1.54 15.63"}, {"state": "Al in the fourth atomic layer", "formula": "AlSi₅₉C₆₀H₂₄", "forms_relaxed_by_dft": 1, "bonded_neighbours_Å": {"Al42": "C54 1.97, C29 1.97, C28 1.97, C32 1.99"}, "bader_charges_e": {"Al42": 2.4}, "gap_eV": {"r²SCAN+rVV10": 0.0, "HSE06-D3(BJ)": 0.0}, "dipole_e_Å": 1.07, "positions_Å": "C28 4.48 1.46 15.72; C29 1.69 3.08 15.72; C32 4.48 4.69 15.72; Al42 3.54 3.06 15.05; C54 3.55 3.08 13.08"}, {"state": "Al in the sixth atomic layer", "formula": "AlSi₅₉C₆₀H₂₄", "forms_relaxed_by_dft": 1, "bonded_neighbours_Å": {"Al63": "C75 1.97, C49 1.97, C51 1.97, C54 1.99"}, "bader_charges_e": {"Al63": 2.4}, "gap_eV": {"r²SCAN+rVV10": 0.0, "HSE06-D3(BJ)": 0.0}, "dipole_e_Å": 1.13, "positions_Å": "C49 3.59 -0.07 13.20; C51 0.80 1.54 13.20; C54 3.59 3.15 13.20; Al63 2.66 1.53 12.52; C75 2.66 1.54 10.56"}]}, "run_times": ["r²SCAN+rVV10 relaxation in our DFT code, with the learned potential PET-MAD choosing the steps, 3 runs (144 atoms): 106 to 257 s each on 16 vCPUs (AMD EPYC, Intel Xeon).", "r²SCAN+rVV10 single point in our DFT code, with a search for lower electronic states, 3 runs (144 atoms): 88 to 126 s each on 16 vCPUs (AMD EPYC).", "rev-vdW-DF2 single point in our DFT code, with a search for lower electronic states, 3 runs (144 atoms): 57 to 79 s each on 16 vCPUs (AMD EPYC).", "RPBE single point in our DFT code, with a search for lower electronic states, 3 runs (144 atoms): 47 to 55 s each on 16 vCPUs (AMD EPYC).", "HSE06-D3(BJ) single point in our DFT code, with a search for lower electronic states, 3 runs (144 atoms): 15 to 21 s each on one H200."]}